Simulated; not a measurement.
{"formula": "Y2InSn", "space_group": "P4/mmm", "property": "relaxed structure and formation energy", "method": {"name": "r²SCAN", "program": "dft", "known_error": "On alloys and other crystals with few anions or none in our tests, it missed measured formation enthalpies by 0.05 eV per atom and volumes by 1.5% on average. Its competing phases and elements may have used any of our builds. Put on one zero, their energies agreed within 0.13 meV per atom in nine of ten, but about one magnetic run in fifty ended in another state."}, "notes": ["A learned potential took the relaxation's first steps, and DFT finished it. No distortion of lower symmetry was looked for, except any that an order of spins or orbitals brings, so the crystal may be unstable against one.", "The values with spin–orbit coupling rest on a further run, with no atom moved and the spins started along c. All the others leave it out.", "The hull is built from a list of measured and predicted phases of these elements, in the same method. Most of those were relaxed by a learned potential and then loosely by DFT, which in a few left the potential's cell as it was.", "In our tests the cohesive energies of 22 transition metals missed by 0.4 eV per atom on average, and a compound carries its elements' errors in proportion.", "The states at the Fermi level are averaged over about 0.1 eV.", "The formation energy is relative to hcp Y (ferromagnetic in r²SCAN, unlike the real metal; the moments lower that metal by about 40 meV per Y atom), tetragonal In and grey Sn.", "r²SCAN puts grey tin, the reference for Sn, about 0.1 eV per atom too far below white tin, the metal (against the real difference in Mehl et al., arXiv:2010.07168). So a metal's formation energy can be about 0.1 eV too high for each Sn atom, as our fit to measured intermetallics also finds, with a wide scatter. That changes its energy above the hull only where elemental Sn is a competing phase."], "caution": "Some of these results are doubtful; see the notes after them.", "values": {"formation_energy_eV_per_atom": -0.658, "energy_above_hull_meV_per_atom": 124, "cohesive_energy_eV_per_atom": 4.13, "band_gap_eV": 0.0, "states_at_fermi_level_per_eV_per_atom": 0.65, "unenhanced_sommerfeld_coefficient_mJ_per_K2_per_mol_of_atoms": 1.53, "density_g_per_cm3": 6.46, "volume_Å3_per_atom": 26.44, "magnetic_order": "antiferromagnetic", "kind_of_order_is_decided_in_this_method": true, "net_moment_μB_per_formula_unit": 0.0, "formation_energy_with_spin_orbit_eV_per_atom": -0.66, "band_gap_with_spin_orbit_eV": 0.0, "states_at_fermi_level_with_spin_orbit_per_eV_per_atom": 0.66, "dimensions_of_bonding": 3, "is_polar": false, "nearest_neighbours_Å": {"Y–In": 3.3, "Y–Sn": 3.3}, "neighbours": {"Y": "4 In at 3.30 Å, 4 Sn at 3.30 Å and 4 Y at 3.45 Å [cuboctahedron]", "In": "8 Y at 3.30 Å and 4 Sn at 3.45 Å [cuboctahedron]", "Sn": "8 Y at 3.30 Å and 4 In at 3.45 Å [cuboctahedron]"}, "lowest_mixture_of_other_formulas": [{"formula": "Y5Sn4", "space_group": "Pnma", "share_of_atoms": 0.422, "formation_energy_eV_per_atom": -0.891, "structure_is_from": "the Materials Project"}, {"formula": "Y11In6Sn4", "space_group": "I4/mmm", "share_of_atoms": 0.328, "formation_energy_eV_per_atom": -0.764, "structure_is_by_analogy": true}, {"formula": "Y3In5", "space_group": "Pnma", "share_of_atoms": 0.25, "formation_energy_eV_per_atom": -0.621, "structure_is_from": "the Materials Project"}], "energy_above_that_mixture_meV_per_atom": 124}, "structure": {"cell": {"a": 4.883, "c": 4.436}, "sites": [["Y", "2e", 0, 0.5, 0.5], ["In", "1a", 0, 0, 0], ["Sn", "1c", 0.5, 0.5, 0]], "relaxed_in": "r²SCAN", "before_relaxation": {"source": "a calculated one from the Alexandria database", "space_group": "P4/mmm", "cell": {"a": 4.944, "c": 4.359}, "sites": [["Y", "2e", 0, 0.5, 0.5], ["In", "1a", 0, 0, 0], ["Sn", "1c", 0.5, 0.5, 0]]}}, "notes_on_the_results": {"notes": ["Another structure of this formula, one from OQMD in space group Amm2, lies 106 meV per atom below the crystal. That structure has a formation energy of −0.764 eV per atom and 27.9 Å³ per atom, and is listed with 4 atoms in its primitive cell. On its own mesh of k-points, that structure's gap is zero in r²SCAN.", "DFT often gives a metal weak moments that the real one lacks, so this one's may not be real."]}, "run_times": {"relaxation_and_ground_state": ["The learned potential PET-MAD, first guess at the structure, which DFT may not use (4 atoms): 8 s on 4 vCPUs (AMD EPYC).", "r²SCAN single point, 10 runs: from 6 s (4 atoms, 288 k-points, light settings) to 18 s (8 atoms, 144 k-points, spin-polarised, light settings) on 4 vCPUs (Intel Xeon), summing to 1.9 min.", "r²SCAN single point (8 atoms, 980 k-points, spin-polarised): 7 s on 16 vCPUs (AMD EPYC).", "r²SCAN relaxation, 2 runs (4 atoms, 360 k-points, 5 steps): 13 s and 23 s (spin-polarised) on 4 vCPUs (Intel Xeon).", "r²SCAN relaxation, 7 runs: from 9 s (8 atoms, 180 k-points, spin-polarised, 5 steps) to 44 s (8 atoms, 980 k-points, spin-polarised, 5 steps) on 16 vCPUs, summing to 2.9 min.", "r²SCAN single point with band energies (8 atoms, 980 k-points, bands at 123 k-points, spin-polarised): 9 s on 16 vCPUs (AMD EPYC).", "r²SCAN single point with density of states (8 atoms, 108 k-points, 864-point k-mesh for the density of states, spin-polarised): 14 s on 16 vCPUs (Intel Xeon).", "r²SCAN+SOC single point with density of states (8 atoms, 108 k-points, 864-point k-mesh for the density of states): 36 s on 16 vCPUs (Intel Xeon).", "Together these used 74 vCPU-minutes."]}}